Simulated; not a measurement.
{"material": "amorphous MgAl₂O₄", "defect": "Ti in place of Mg", "method": "These results are calculated by density functional theory, in the hybrid HSE06 unless a key names another functional. The film is modelled by 6 periodic cells, with no surface, which were chosen from 8 for a low energy and a wide gap. First the learned potential PET-MAD-S 1.6 quenched them from the melt at about 60 K/ps, with springs to keep hot anions from pairing. r²SCAN then aged each by keeping whichever of over 100 local disturbances lowered it, and r²SCAN+rVV10 relaxed it to zero stress. Plain r²SCAN then relaxed its atoms once more. Each site is a random Mg atom of a cell. The film only relaxes about the defect, and isn't melted or annealed with it, so an impurity that was there during growth may be bonded otherwise. Our plane-wave PAW DFT code relaxed each charge at fixed volume and spin, first in r²SCAN (500 eV) from distorted starts and from the neighbouring charges' structures, and then in HSE06 (450 eV) from the best of those, at the k-point (¼, ¼, ¼), with Γ too for the band edges. Spin–orbit coupling and zero-point motion are left out. Charged cells have Kumagai and Oba's correction, and vertical levels that of Gake et al., both in our own code, with the film's dielectric constants from perturbation theory in r²SCAN, at Γ in one to three of its cells.", "known_error": "In our tests, mostly on vacancies, H and main-group guests in oxides and nitrides, a site's thermodynamic level in HSE06 moved by 0.05 eV in VASP at the same structures (root mean square), by 0.2 in a cell four times as large, and by 0.2 with 60% more starts, which moved a mean of six sites by 0.1. Most hardly moved, and a few by 1 eV or more. Those starts moved HSE06's vertical levels by 0.4 eV, and formation energies in both HSE06 and r²SCAN by 0.2, apart from two sites in Si₃N₄. Where we compared them, HSE06's gaps of such cells lay from about 1.5 eV under measured ones (SiO₂ and AlN) to about 1 over (Nb₂O₅), so whether a level near an edge is in a real film's gap isn't settled.", "check_against_measurements": "In HSE06, eleven vertical levels in amorphous oxides were 0.9 eV from measured absorption, photoemission and detrapping energies (root mean square), which misses our bar of 0.6, though an absorption also has the attraction that these leave out. The error in a change was 1.2 eV, against 2.1 for predicting none. HSE06's thermodynamic levels in two silicate glasses failed against redox potentials in melts: under 80% of pairs were in order, and changes were worse than predicting none. A melt compensates each charge and these cells don't, and the errors follow the defect's charge, by about 1 eV for each unit.", "definitions": "A level is the Fermi level at which two relaxed charges are equal in energy, whatever barrier lies between them. A vertical level keeps the atoms of its first charge, and has no attraction between electron and hole. Each method's edges are its own highest filled and lowest empty levels of the same cell with nothing added. They can be tail states, and they and the film's own traps can lie on the miscoordinated atoms that a fast quench leaves. U is the level at which a charge gains an electron less that at which it loses one. It is given only at sites where every carrier is on or beside the defect, and the spin on the Ti changes in both steps with no bond between anions made or broken, so its mean needn't be the difference of the mean levels. A carrier counts as spread if under about half of it lies in a sphere of 15 atoms' volume. So small a cell can't hold a shallow, hydrogen-like state. A state with no unpaired electron is spin-restricted. Each method has its own state of each charge, which is the lowest that it found, except that one with a spread carrier has to be 0.7 eV lower to count, and one with a carrier trapped elsewhere 0.5 eV. Charges that weren't tried can be lower, as the film itself can trap further carriers. A bond is any contact within 0.45 Å of the covalent radii's sum that no third atom bridges at over 80°. Formation energies have the Fermi level at the method's own valence edge, and exchange atoms with ω-Ti and hcp Mg. They leave out what the glass itself gained, where undoing the defect shows a gain. If the Ti held all the change, its formal valence would be the charge plus 2.", "charges_tried": ["+2", "+1", "0", "−1"], "sites": 6, "levels": [{"charges": "+2/+1", "above_valence_edge_in_hse06_ev": {"mean": 2.62, "standard_deviation": 0.23, "sites": 6}, "below_conduction_edge_in_hse06_ev": {"mean": 2.56, "standard_deviation": 0.17, "sites": 6}, "above_valence_edge_by_site_in_hse06_ev": [2.96, 2.76, 2.36, 2.37, 2.61, 2.65], "above_valence_edge_in_r2scan_ev": {"mean": 2.1, "standard_deviation": 0.24, "sites": 6}}, {"charges": "+1/0", "above_valence_edge_in_hse06_ev": {"mean": 4.35, "standard_deviation": 0.21, "sites": 6}, "below_conduction_edge_in_hse06_ev": {"mean": 0.82, "standard_deviation": 0.26, "sites": 6}, "above_valence_edge_by_site_in_hse06_ev": [4.7, 4.06, 4.29, 4.45, 4.23, 4.37], "above_valence_edge_in_r2scan_ev": {"mean": 3.51, "standard_deviation": 0.19, "sites": 6}}, {"charges": "0/−1", "above_valence_edge_in_hse06_ev": {"mean": 5.29, "standard_deviation": 0.21, "sites": 6}, "below_conduction_edge_in_hse06_ev": {"mean": -0.11, "standard_deviation": 0.16, "sites": 6}, "above_valence_edge_by_site_in_hse06_ev": [5.71, 5.24, 5.14, 5.22, 5.26, 5.15], "above_valence_edge_where_all_carriers_are_on_or_beside_the_defect_in_hse06_ev": {"mean": 5.36, "standard_deviation": 0.31, "sites": 3}, "above_valence_edge_in_r2scan_ev": {"mean": 4.39, "standard_deviation": 0.2, "sites": 6}, "notes_on_hse06": ["At 4 of the 6 sites it lies above the conduction edge, so charge −1 is at best metastable.", "At 3 of the 6 sites a carrier lies mainly on the film's atoms beyond the defect's first neighbours at charge −1, in a trap that the film has anyway or that the defect made."]}], "vertical_levels": [{"from_charge": "+2", "to_charge": "+1", "above_valence_edge_in_hse06_ev": {"mean": 4.24, "standard_deviation": 0.42, "sites": 6}, "below_conduction_edge_in_hse06_ev": {"mean": 0.93, "standard_deviation": 0.43, "sites": 6}, "above_valence_edge_by_site_in_hse06_ev": [4.3, 4.59, 3.94, 3.75, 4.04, 4.85]}, {"from_charge": "+1", "to_charge": "+2", "above_valence_edge_in_hse06_ev": {"mean": 1.07, "standard_deviation": 0.29, "sites": 6}, "below_conduction_edge_in_hse06_ev": {"mean": 4.11, "standard_deviation": 0.26, "sites": 6}, "above_valence_edge_by_site_in_hse06_ev": [1.59, 0.87, 0.87, 1.04, 1.21, 0.82]}, {"from_charge": "+1", "to_charge": "0", "above_valence_edge_in_hse06_ev": {"mean": 5.66, "standard_deviation": 0.04, "sites": 2}, "below_conduction_edge_in_hse06_ev": {"mean": -0.41, "standard_deviation": 0.11, "sites": 2}, "above_valence_edge_by_site_in_hse06_ev": [null, 5.68, 5.63, null, null, null], "notes_on_hse06": ["At 4 of the 6 sites there is no value, as a carrier lay away from the defect, the orbital nearest the gap wasn't the defect's, the changed state wasn't found on it, or a calculation failed. The mean leaves such sites out.", "At 2 of the 6 sites it lies within the conduction band."]}, {"from_charge": "0", "to_charge": "+1", "above_valence_edge_in_hse06_ev": {"mean": 2.8, "standard_deviation": 0.33, "sites": 6}, "below_conduction_edge_in_hse06_ev": {"mean": 2.37, "standard_deviation": 0.38, "sites": 6}, "above_valence_edge_by_site_in_hse06_ev": [3.21, 2.36, 2.85, 3.05, 2.47, 2.87]}, {"from_charge": "−1", "to_charge": "0", "above_valence_edge_in_hse06_ev": {"mean": 2.87, "sites": 1}, "below_conduction_edge_in_hse06_ev": {"mean": 2.27, "sites": 1}, "above_valence_edge_by_site_in_hse06_ev": [null, null, 2.87, null, null, null], "notes_on_hse06": ["At 5 of the 6 sites there is no value, as a carrier lay away from the defect, the orbital nearest the gap wasn't the defect's, the changed state wasn't found on it, or a calculation failed. The mean leaves such sites out."]}], "u_by_charge_in_hse06_ev": {"+1": {"mean": 1.73, "standard_deviation": 0.27, "sites": 6}, "0": {"mean": 0.88, "standard_deviation": 0.12, "sites": 3}}, "states_in_hse06": [{"charge": "+2", "sites_where_it_is_the_lowest_of_the_charges_tried_somewhere_in_the_gap": 6, "sites_by_unpaired_electrons": {"0": 6}, "bonds_of_the_added_Ti": {"O": {"mean_number": 5.5, "mean_length_angstrom": 1.99}}, "formation_energy_in_r2scan_ev": {"mean": -4.08, "standard_deviation": 0.22, "sites": 6}}, {"charge": "+1", "sites_by_where_its_carriers_lie": {"on or beside the defect": 6}, "sites_where_it_is_the_lowest_of_the_charges_tried_somewhere_in_the_gap": 6, "sites_by_unpaired_electrons": {"1": 6}, "sites_by_element_with_most_spin": {"Ti": 6}, "spin_on_the_added_Ti_where_the_state_has_unpaired_electrons": {"mean": 0.9, "standard_deviation": 0.02, "sites": 6}, "bonds_of_the_added_Ti": {"O": {"mean_number": 5.5, "mean_length_angstrom": 2.09}}, "formation_energy_in_r2scan_ev": {"mean": -1.98, "standard_deviation": 0.19, "sites": 6}}, {"charge": "0", "sites_by_where_its_carriers_lie": {"on or beside the defect": 6}, "sites_where_it_is_the_lowest_of_the_charges_tried_somewhere_in_the_gap": 6, "sites_by_unpaired_electrons": {"2": 6}, "sites_by_element_with_most_spin": {"Ti": 6}, "spin_on_the_added_Ti_where_the_state_has_unpaired_electrons": {"mean": 1.7, "standard_deviation": 0.05, "sites": 6}, "bonds_of_the_added_Ti": {"O": {"mean_number": 5.8, "mean_length_angstrom": 2.24}}, "formation_energy_in_r2scan_ev": {"mean": 1.53, "standard_deviation": 0.16, "sites": 6}}, {"charge": "−1", "sites_by_where_its_carriers_lie": {"on or beside the defect": 3, "some trapped elsewhere in the film": 3}, "sites_where_it_is_the_lowest_of_the_charges_tried_somewhere_in_the_gap": 2, "sites_by_unpaired_electrons": {"1": 5, "3": 1}, "sites_by_element_with_most_spin": {"Ti": 6}, "the_guests_spin_and_bonds_are_of": "the 3 of these sites with no carrier elsewhere", "spin_on_the_added_Ti_where_the_state_has_unpaired_electrons": {"mean": 1.06, "standard_deviation": 0.07, "sites": 3}, "bonds_of_the_added_Ti": {"O": {"mean_number": 5.3, "mean_length_angstrom": 2.19}, "Al": {"mean_number": 0.3, "mean_length_angstrom": 2.86}}, "formation_energy_in_r2scan_ev": {"mean": 5.93, "standard_deviation": 0.34, "sites": 6}}], "film": {"cells": 6, "atoms_in_a_cell": {"Al": 30, "Mg": 15, "O": 60}, "atoms_of_all_its_cells_by_number_of_bonds_in_r2scan": {"Al": {"4": 115, "5": 57, "6": 8}, "Mg": {"4": 20, "5": 57, "6": 13}, "O": {"2": 4, "3": 202, "4": 148, "5": 6}}, "density_in_r2scan_rvv10_g_per_cm3": 3.08, "static_dielectric_constant_in_r2scan": 8.49, "electronic_dielectric_constant_in_r2scan": 2.8, "gap_in_hse06_ev": 5.17, "gap_in_r2scan_ev": 4.1, "cells_found_to_trap_one_hole_stably_with_nothing_added_in_hse06": "6 of 6", "level_of_that_hole_above_valence_edge_in_hse06_ev": {"mean": 0.69, "standard_deviation": 0.19, "sites": 6}, "cells_found_to_trap_one_electron_stably_with_nothing_added_in_hse06": "1 of 6"}, "run_times": ["a batch of r²SCAN relaxations in our DFT code, 92 runs (105 atoms): 10 to 694 s each on 16 vCPUs (AMD EPYC).", "a batch of r²SCAN single points in our DFT code, 6 runs (105 atoms): 8 to 11 s each on 16 vCPUs (AMD EPYC).", "a batch of HSE06 relaxations in our DFT code, 40 runs (105 atoms): 42 to 1,559 s each on 16 vCPUs (AMD EPYC).", "a batch of HSE06 single points in our DFT code, 12 runs (105 atoms): 19 to 719 s each on 16 vCPUs (AMD EPYC)."]}